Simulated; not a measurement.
{"formula": "Na3Ca3AlP4", "space_group": "P6_3mc", "property": "band gap under pressure", "method": {"name": "r²SCAN, from cells of slightly less and more volume with the shape and atoms relaxed, at 0 K", "program": "dft", "known_error": "In our tests of r²SCAN on nine mostly stiff crystals without moments, the gap's dE/d ln V was on average 1.0 eV from the measured one and its dE/dP 7 meV per GPa, though a soft crystal's error per GPa can be many times that."}, "notes": ["The remaining notes are on the crystal's structure and ground state.", "The gap in r²SCAN is typically 20 to 30% too narrow, by our tests."], "caution": "Some of these results are doubtful; see the notes after them.", "values": {"gap_slope_with_pressure_meV_per_GPa": -18.2, "gap_slope_with_log_volume_eV": 0.82, "least_direct_gap_slope_with_log_volume_eV": 0.82, "hydrostatic_bulk_modulus_GPa": 45.0}, "structure": {"cell": {"a": 9.158, "c": 7.025}, "sites": [["Na", "6c", 0.1357, 0.8643, 0], ["Ca", "6c", 0.474, 0.526, 0.3301], ["Al", "2b", "1/3", "2/3", 0.7096], ["P", "2b", "1/3", "2/3", 0.0546], ["P", "6c", 0.1919, 0.8081, 0.603]], "relaxed_in": "r²SCAN", "starting_structure": "a measured one from the Crystallography Open Database"}, "ground_state": {"method": "r²SCAN", "program": "dft", "energy_above_hull_meV_per_atom": 0, "band_gap_eV": 1.55, "magnetic_order": "none"}, "notes_on_the_results": {"notes": ["With 2% less and more volume (steps of 0.02 in ln V), and the shape and atoms relaxed, the pressure changes by +0.94 and −0.86 GPa, which is a bulk modulus of 45.0 GPa. Each 1% of volume changes a by 0.34% and c by 0.31%.", "The r²SCAN gap changes by −17 meV when squeezed and by +16 meV when stretched, so dE/d ln V is 0.82 eV and dE/dP is −18.2 meV per GPa.", "The gap stays direct, so the least direct gap has nearly the same slope.", "A slope of under 1 eV in the volume is within the method's error, so even its sign is unsure."]}, "run_times": {"this_property": ["r²SCAN relaxation in a fixed cell, 5 runs (22 atoms, 96 k-points): from 17 s (2 steps) to 34 s (4 steps) on 16 vCPUs (AMD EPYC), summing to 2.2 min.", "r²SCAN single point with band energies, 3 runs (22 atoms, 36 k-points): from 11 s (bands at 18 k-points) to 21 s (bands at 28 k-points) on 16 vCPUs (AMD EPYC), summing to 44 s.", "Together these used 47 vCPU-minutes."]}}